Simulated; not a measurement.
{"formula": "HgGa2Se4", "space_group": "I-4", "property": "the gap and the moments in a hybrid functional", "method": {"name": "a hybrid functional, starting from the crystal as relaxed in r²SCAN+rVV10", "program": "dft", "settings": {"hybrid": "r2SCAN0"}, "run_in": "r²SCAN0", "as_run": ["The DFT code calculated the crystal as relaxed in r²SCAN+rVV10, with no atom moved, in r²SCAN0, which has 25% exact exchange at every range, with the rest of exchange and correlation from r²SCAN."], "in_general": "Bands and any moments are made self-consistent in the hybrid from the ground state's magnetic order, with atoms held and without spin–orbit coupling. The less a crystal screens, the more exact exchange it needs. In our tests against 125 nonmagnetic solids' measured gaps, HSE06 was mostly nearer where PBE0 gave under 5 eV, which averaged 0.5 too wide. PBE0 was nearer above. Beyond 6.5 eV both fell short. The DFT code gives the levels and the moments, and our own scripts find the band edges among them."}, "notes": ["The DFT code calculated the crystal as relaxed in r²SCAN+rVV10, with no atom moved, in r²SCAN0, which has 25% exact exchange at every range, with the rest of exchange and correlation from r²SCAN."], "structure": {"cell": {"a": 5.756, "c": 10.782}, "sites": [["Hg", "2a", 0, 0, 0], ["Ga", "2b", 0, 0, 0.5], ["Ga", "2c", 0, 0.5, 0.25], ["Se", "8g", 0.2227, 0.24, 0.64]], "relaxed_in": "r²SCAN+rVV10", "starting_structure": "a calculated one from the Materials Project"}, "values": {"band_gap_by_r²SCAN0_in_eV": 2.75}, "notes_on_the_results": {"notes": ["Band gap (r²SCAN0): 2.75 eV, direct, at Γ. r²SCAN+rVV10's own gap is 1.41 eV, and direct."]}, "run_times": {"this_calculation": ["r²SCAN0 single point with band energies (7 atoms, 5×5×5 k-mesh, bands at 2 k-points): 35 s on 16 vCPUs (AMD EPYC)."]}}